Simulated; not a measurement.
{"reaction": "SeH(CF3) → SeH + CF3", "what": "Loss of CF3 from hydrido(trifluoromethyl)selenium as a radical, in the gas", "ligands": {"CF3": "trifluoromethyl"}, "about": "Each species is calculated as one uncharged molecule in vacuum, in its lowest form found, whatever its form in a real solid, liquid or vapour. Molecules are chosen to fill series, and some have never been made.", "series": ["Loss of CF3 from MH(CF3) as a radical, in the gas", "Loss of X from SeHX as a radical, in the gas", "Loss of CF3 from Se(CF3)Z as a radical, in the gas"], "method": {"program": "The DFT code, in Gaussian basis sets, with all electrons and scalar relativity (X2C).", "structures": "Shapes, conformers and spins were searched with the learned potential OrbMol-v2. The lowest few of each spin were then relaxed in PBE0-D3(BJ), which also gave the harmonic vibrations. That used x2c-TZVPPall on C and H, and the energies' basis on other atoms.", "energies": "Single points on those structures, each with a search for lower electronic states, in x2c-TZVPPall (quadruple zeta from K on) with added diffuse functions, and with no counterpoise correction. Open shells are unrestricted, and so is a singlet where that lowers it. Each species has the spin that is lowest in ωB97M-V, which is the main method. ωB97M(2) is a double hybrid.", "CCSD(T)": "On restricted Hartree–Fock orbitals, in x2c-TZVPPall, plus MP2's change on going to x2c-QZVPPall with added diffuse functions. Hf to Hg instead have cc-pwCVTZ-PP and cc-pwCVQZ-PP, with core potentials. The valence is correlated, with any shells just under it, and the rest is frozen. It isn't extrapolated to a complete basis.", "thermal_terms": "An ideal gas at 1 bar, of rigid rotors with PBE0-D3(BJ)'s unscaled harmonic vibrations. The entropy of modes under about 100 cm⁻¹ is damped by Grimme's formula. Only one conformer counts, so entropies and free energies of floppy molecules are rough. All the methods share these terms, and the spin–orbit shift.", "charges_and_bond_orders": "Intrinsic charges and spin populations come from the DFT code's own form of intrinsic atomic orbitals, and bond orders are Wiberg–Mayer indices in similar orbitals.", "spin_orbit_coupling": "Only degenerate radicals' first-order lowering is counted, from their PBE0 orbitals, or for a free atom from the DFT code's built-in PBE atom."}, "check_against_measurements": "On 36 measured main-group bond enthalpies (nearly all to H, halogens or alkyls, and none of them to Ga or In), ωB97M-V is off by a mean of 10 kJ/mol (3.1%), and passes the marks that were set beforehand. Its changes between like molecules are 18% off, and 40 of the 40 clear ones have the right sign. The other methods' mean errors are PBE0-D3(BJ) 4.7% on 39, r²SCAN-D4 5.4% on 39, ωB97M(2) 3.3%, CCSD(T) 3.3% on 38. Cases that the two ωB97M functionals were probably fitted to don't count for those.", "check_of_the_search": "Of 139 random reactions that were searched again, with 2.5 times the effort and other random starts, 0 of 263 species and 2 of 32 saddles came out over 4 kJ/mol lower. The largest fall in a barrier was 41 kJ/mol (13%). The reaction enthalpies moved by a mean of 0.1 kJ/mol (0.04%). That leaves out 1 whose repeat hadn't ended.", "products_less_reactants": {"enthalpy_at_298_K_kJ_per_mol": {"ωB97M-V": 268.8, "PBE0-D3(BJ)": 258.7, "r²SCAN-D4": 254.2, "ωB97M(2)": 272.4, "CCSD(T)": 267.6}, "agreement": "The 5 values agree on its sign. They span 18 kJ/mol, or 7% of ωB97M-V's.", "its_parts_kJ_per_mol": {"ωB97M-V electronic energy": 286.5, "spin–orbit shift": -10.6, "PBE0-D3(BJ) zero-point energy": -10.7, "heating to 298 K": 3.6}, "PBE0-D3(BJ)_entropy_at_298_K_J_per_mol_K": 149, "ωB97M-V_Gibbs_energy_at_1_bar_kJ_per_mol": {"298 K": 224, "500 K": 195, "700 K": 165}, "D3(BJ)_dispersion's_part_of_PBE0's_value_kJ_per_mol": 5.0}, "the_broken_bond_in_PBE0-D3(BJ)": {"ligand": "CF3", "distances_Å": {"Se–C": 1.957}, "bond_order": 0.97, "relaxed_force_constant_N_per_m": 253, "ligand's_intrinsic_charge_e": -0.1, "ligand's_Bader_charge_e": -0.21, "electronic_energy_to_part_the_unrelaxed_fragments_kJ_per_mol": 287, "their_relaxation_afterwards_kJ_per_mol": {"the rest": 0, "the ligand": -11}}, "ceilings_on_the_rate": {"method": "A rough ceiling, as no path was searched: the equilibrium constant, times the rate at which the two products would rejoin if every collision of hard spheres 5 Å across did so, and at most kT/h. A barrier to rejoining, a change of spin or the need to line up makes the real rate lower, perhaps by powers of ten. It's the forward rate alone, in the high-pressure limit, so a small molecule at a reactor's pressure can be far slower, and a surface far faster. The rates aren't checked against measurements, and an error of 10 kJ/mol changes one 8-fold at 300 °C. The methods share their entropies, whose error can be tenfold too, and isn't in the spread.", "200 °C": {"log10_of_the_rate_per_s": {"ωB97M-V": -12.1, "PBE0-D3(BJ)": -11.0, "r²SCAN-D4": -10.5, "ωB97M(2)": -12.5, "CCSD(T)": -12.0}, "spread_across_methods_in_powers_of_ten": 2.0, "in_ωB97M-V": {"set_by": "the products' parting", "ΔH_kJ_per_mol": 268, "log10_of_the_prefactor_of_exp(−ΔH/RT)_per_s": 17.5}}, "300 °C": {"log10_of_the_rate_per_s": {"ωB97M-V": -7.0, "PBE0-D3(BJ)": -6.1, "r²SCAN-D4": -5.7, "ωB97M(2)": -7.3, "CCSD(T)": -6.9}, "spread_across_methods_in_powers_of_ten": 1.7, "in_ωB97M-V": {"set_by": "the products' parting", "ΔH_kJ_per_mol": 267, "log10_of_the_prefactor_of_exp(−ΔH/RT)_per_s": 17.4}}, "400 °C": {"log10_of_the_rate_per_s": {"ωB97M-V": -3.4, "PBE0-D3(BJ)": -2.6, "r²SCAN-D4": -2.3, "ωB97M(2)": -3.7, "CCSD(T)": -3.3}, "spread_across_methods_in_powers_of_ten": 1.4, "in_ωB97M-V": {"set_by": "the products' parting", "ΔH_kJ_per_mol": 266, "log10_of_the_prefactor_of_exp(−ΔH/RT)_per_s": 17.3}}}, "species": [{"species": "SeH(CF3)", "name": "hydrido(trifluoromethyl)selenium", "formula": "CHF3Se", "spin": "singlet", "starts_relaxed": {"by the learned potential": 24, "by DFT, until clearly higher": 4}, "in_PBE0-D3(BJ)": {"bonds_to_the_centre": [{"ligand": "H", "count": 1, "distances_Å": {"Se–H": 1.465}, "bond_order": 0.97, "relaxed_force_constant_N_per_m": 350, "ligand's_intrinsic_charge_e": 0.09}, {"ligand": "CF3", "count": 1, "distances_Å": {"Se–C": 1.957}, "bond_order": 0.97, "relaxed_force_constant_N_per_m": 253, "ligand's_intrinsic_charge_e": -0.1}], "angles_degrees": {"C–Se–H": [92]}, "centre's_charge_e": {"intrinsic": 0.01, "Bader": 0.28}, "dipole_moment_D": 1.39, "highest_filled_level_eV": -7.67, "orbital_gap_eV": 6.76, "zero_point_energy_kJ_per_mol": 57.5, "entropy_at_298_K_J_per_mol_K": 320, "strongest_harmonic_infrared_bands_[cm⁻¹,km/mol]": [[757, 19], [791, 18], [1125, 437], [1181, 238], [1200, 220]], "atoms_Å": "Se 0.000 0.000 0.000; H -1.454 -0.098 0.150; F 1.052 0.856 -2.316; C -0.174 0.649 -1.838; F -0.787 -0.226 -2.633; F -0.849 1.793 -1.915"}}, {"species": "SeH", "name": "selenium monohydride", "formula": "HSe", "spin": "doublet", "⟨S²⟩_in_ωB97M-V": 0.753, "starts_relaxed": {"by the learned potential": 8, "by DFT, until clearly higher": 1}, "in_PBE0-D3(BJ)": {"bonds_to_the_centre": [{"ligand": "H", "count": 1, "distances_Å": {"Se–H": 1.468}, "bond_order": 0.99, "relaxed_force_constant_N_per_m": 346, "ligand's_intrinsic_charge_e": 0.09}], "centre's_charge_e": {"intrinsic": -0.09, "Bader": 0.09}, "centre's_intrinsic_spin_population": 1.02, "dipole_moment_D": 0.48, "highest_filled_level_eV": -6.99, "orbital_gap_eV": 2.6, "zero_point_energy_kJ_per_mol": 14.5, "entropy_at_298_K_J_per_mol_K": 205, "strongest_harmonic_infrared_bands_[cm⁻¹,km/mol]": [[2429, 10]], "atoms_Å": "Se 0.000 0.000 0.000; H -0.220 0.365 1.405"}}, {"species": "CF3", "name": "trifluoromethyl radical", "formula": "CF3", "smiles": "F[C](F)F", "spin": "doublet", "⟨S²⟩_in_ωB97M-V": 0.752}], "run_times": ["search over shapes, conformers and spins, with the learned potential OrbMol-v2, 3 runs (2 to 6 atoms): 12 to 20 s each on 4 vCPUs (AMD EPYC).", "PBE0-D3(BJ) relaxations and vibrations, in the DFT code, 3 runs (2 to 6 atoms): 8 to 168 s each on 4 vCPUs (AMD EPYC).", "single points in four functionals, with PBE0's charges and bond orders, in the DFT code, 3 runs (2 to 6 atoms): 10 to 44 s each on 4 vCPUs (AMD EPYC).", "CCSD(T) in a triple-zeta basis, and MP2 in a quadruple-zeta one, in the DFT code (6 atoms): 33 s on 8 vCPUs (AMD EPYC).", "CCSD(T) in a triple-zeta basis, and MP2 in a quadruple-zeta one, in the DFT code, 2 runs (2 to 4 atoms): 4 to 17 s each on 4 vCPUs (AMD EPYC).", "PBE0-D3(BJ) single points of the two unrelaxed fragments, in the DFT code (2 atoms): 5 s on 4 vCPUs (AMD EPYC)."]}